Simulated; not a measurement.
{"material": "amorphous Ta₈₂La₁₈ oxide", "family": "optical oxide films and glasses", "design": {"base": "Ta", "second": "La", "second_percent": 18, "third": null, "third_percent": 0, "fourth": null, "fourth_percent": 0}, "nominal_atomic_percent": {"La": 5.42, "O": 69.88, "Ta": 24.7}, "method": "The learned potential PET-MAD-S 1.6 cooled 6 melts of about 100 atoms (starting temperature 4100 to 4500 K) at 91 to 98 K/ps, with its pressure corrected to DFT's, to 45% of their starting temperature, and then to 300 K in a few ps. r²SCAN+rVV10 then relaxed each glass's atoms and volume at 0 K. Springs kept the hot anions from pairing. So fast a quench leaves more disorder than a real glass has, and the composition may really crystallise or unmix. VASP then calculated the cells in r²SCAN+rVV10 at one k-point, without spin. A cell counts as relaxed if no force is over 0.15 eV/Å. A learned potential proposes how the ions follow a strain or a field, and directions in which it slides are pinned. That can leave one cell's modulus a fifth too high. The moduli are Voigt's averages, an upper bound. Neighbours are counted within 1.32 times the cation's usual distance to its three nearest anions, and their means are over the cations. The mean bond length averages each kind of bond's median. The formation energy is from the elements' crystals and molecules, whose runs had their own cutoff and k-meshes, with no correction. The electrons' responses are plain r²SCAN's. The spectrum is of independent electrons on a finer mesh, with the empty bands raised by HSE06's shift. Tauc's line is fitted where α is 30,000 to 200,000 per cm, and no gap is given where it ends well below the cells' lowest transitions. The index is at 633 nm, from ε∞ in a finite field, with that spectrum's dispersion.", "check_against_measurements": {"summary": "Against measurements on dense films and bulk glasses of oxides and oxynitrides, this method's mean error, and its root-mean-square error in a change, were: density 1% low and 5% (45 cases); Young's modulus 18% low and 21% (29 cases); index 1% high and 3% (34 cases); dielectric constant κ 3% low and 37% (76 cases); Tauc gap 13% low and 23% (31 cases, and 1 with no value). Over amorphous materials of all sorts, they were 1% high and 2% for 50 bond lengths, and 1% high and 13% for 53 coordination numbers. No formation energy or thermal conductivity was compared.", "properties": {"density": {"bar": "met", "least_change_taken_as_resolved": "12%"}, "Young's modulus": {"bar": "missed, with an error in a change of 21% (23% among films), against a bar of 11% and 64% for predicting no change", "least_change_taken_as_resolved": "26%"}, "refractive index": {"bar": "missed, with an error in a change of 4.1% among films, against a bar of 3.5% and 19% for predicting no change", "least_change_taken_as_resolved": "7%"}, "dielectric constant κ": {"bar": "missed, with an error in a change of 37% (45% among films), against a bar of 15% and 90% for predicting no change", "least_change_taken_as_resolved": "57%"}, "Tauc gap": {"bar": "missed, with an error in a change of 23%, against a bar of 9% and 39% for predicting no change", "least_change_taken_as_resolved": "26%"}, "mean bond length": {"bar": "missed, with an error in a change of 2.7% among films, against a bar of 2% and 22% for predicting no change", "least_change_taken_as_resolved": "4%"}, "mean coordination number": {"bar": "missed, with an error in a change of 13% (15% among films), against a bar of 10% and 69% for predicting no change", "least_change_taken_as_resolved": "17%"}}}, "density_g_per_cm3": {"mean": 7.446, "standard_error": 0.111, "cells": 6}, "youngs_modulus_gpa": {"mean": 83.687, "standard_error": 3.818, "cells": 6}, "refractive_index": {"mean": 2.092, "standard_error": 0.023, "cells": 4}, "static_dielectric_constant": {"mean": 20.123, "standard_error": 0.897, "cells": 4}, "tauc_gap_ev": {"mean": 4.779, "standard_error": 0.034, "cells": 4}, "mean_coordination": {"mean": 6.006, "standard_error": 0.062, "cells": 6}, "mean_bond_length_angstrom": {"mean": 2.084, "standard_error": 0.008, "cells": 6}, "formation_energy_ev_per_atom": {"mean": -3.173, "standard_error": 0.011, "cells": 6}, "reuss_lower_bound_on_youngs_modulus_gpa": 67.254, "neighbours": {"La": {"O": {"number": 7.625, "median_distance_angstrom": 2.523}}, "O": {"La": {"number": 0.584, "median_distance_angstrom": 2.523}, "Ta": {"number": 2.002, "median_distance_angstrom": 1.956}}, "Ta": {"O": {"number": 5.655, "median_distance_angstrom": 1.956}}}, "spectrum": {"note": "Near and below the gap it includes the defect states that so fast a quench leaves.", "photon_energy_ev": [3.8, 4.3, 4.8, 5.3, 5.8, 6.3, 6.8, 7.3, 7.8], "epsilon_2": [0.0, 0.0, 0.034, 0.726, 2.569, 4.48, 5.361, 5.409, 4.959]}, "notes_on_the_results": {"remarks": ["HSE06's highest filled and lowest empty levels at Γ, which may be a defect's, lie 4.96, 4.81, 4.75, 4.76 eV apart in the cells. It puts the six levels on each side of the gap 1.06 eV further apart, on average, than r²SCAN does.", "Tauc's line is fitted to the cells' mean r²SCAN spectrum of independent electrons, raised by that much, where α is 30,000 to 200,000 cm⁻¹. α first reaches 10,000 cm⁻¹ at 4.95 eV and 100,000 cm⁻¹ at 5.40 eV.", "The cells' own indices are 2.125, 2.105, 2.023, 2.115, and those cells' mean density is 7.473 g/cm³."]}, "run_times": ["melt and quench on the learned potential PET-MAD-S 1.6 (with VASP's single points, to correct its pressure), 6 runs (99 to 100 atoms): 5,688 to 19,646 s each on 4 vCPUs (AMD EPYC, Intel Xeon).", "r²SCAN+rVV10 relaxation in VASP, 6 runs (99 to 100 atoms): 808 to 6,715 s each on 16 vCPUs (AMD EPYC, Intel Xeon).", "r²SCAN response to a field in VASP, 4 runs (99 to 100 atoms): 1,628 to 3,655 s each on 16 vCPUs (AMD EPYC, Intel Xeon).", "r²SCAN+rVV10 force constants in VASP, 4 runs (99 to 100 atoms): 918 to 1,286 s each on 16 vCPUs (AMD EPYC).", "r²SCAN+rVV10 elastic constants in VASP, 6 runs (99 to 100 atoms): 1,103 to 1,906 s each on 16 vCPUs (AMD EPYC, Intel Xeon).", "HSE06 levels in VASP, 4 runs (99 to 100 atoms): 325 to 589 s each on 16 vCPUs (AMD EPYC, Intel Xeon).", "r²SCAN optical spectrum in VASP, 4 runs (99 to 100 atoms): 743 to 1,320 s each on 16 vCPUs (AMD EPYC, Intel Xeon)."]}